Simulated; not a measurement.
{"material": "amorphous Mo₇₀N₃₀", "nominal_atomic_percent": {"Mo": 70, "N": 30}, "how_its_cells_were_made": "The learned potential PET-MAD-S 1.6 cooled 6 melts of about 100 atoms (starting temperature 3000 to 3300 K) at 66 to 220 K/ps, with its pressure corrected to DFT's, to 45% of their starting temperature, and then to 300 K in a few ps. VASP, in r²SCAN at one k-point, without spin, then relaxed each glass's atoms and volume at 0 K. Springs keep nitrogen atoms from pairing while a cell is hot, so a real melt might lose that nitrogen as gas. So fast a quench leaves more disorder than a real glass has, and the composition may really crystallise or unmix.", "cell": "Number 2 of 6. One cell's values scatter about the glass's.", "atoms_in_the_cell": {"Mo": 70, "N": 30}, "structure": {"method": "A learned potential's quench, relaxed in r²SCAN by VASP.", "cubic_cell_side_angstrom": 10.948, "positions_angstrom": {"Mo": [[9.35, 4.02, 2.3], [7.54, 6.84, 9.7], [7.58, 10.55, 6.47], [5.08, 6.44, 4.83], [5.9, 4.98, 7.47], [10.16, 9.09, 10.63], [10.07, 5.57, 0.3], [0.58, 7.2, 6.15], [7.1, 9.73, 9.07], [8.28, 3.07, 0.1], [7.63, 2.63, 6.78], [10.75, 1.47, 1.01], [7.51, 9.97, 0.82], [2.27, 3.47, 8.51], [9.55, 0.33, 4.62], [3.35, 8.95, 2.68], [8.11, 7.46, 1.44], [3.69, 1.13, 9.08], [5.24, 9.22, 4.7], [6.98, 5.24, 2.94], [1.18, 3.96, 1.68], [0.83, 9.21, 4.3], [3.2, 5.05, 10.94], [6.28, 1.17, 4.62], [0.92, 5.73, 9.21], [1.92, 2.17, 5.89], [8.12, 1.18, 2.11], [0.97, 8.21, 8.7], [7.47, 9.84, 3.52], [0.11, 4.45, 7.07], [4.92, 3.61, 9.46], [3.09, 8.2, 6.31], [2.26, 6.48, 3.97], [10.63, 2.85, 9.46], [3.12, 3.02, 3.44], [2.87, 7.81, 0.1], [0.91, 0.2, 9.52], [8.65, 4.55, 8.49], [6.24, 5.24, 0.42], [1.09, 7.18, 1.83], [5.18, 7.4, 9.77], [2.83, 4.81, 5.98], [6.17, 1.25, 10.68], [8.07, 5.58, 5.74], [5.56, 7.89, 1.84], [9.86, 6.56, 3.56], [8.29, 3.01, 4.4], [1.4, 10.1, 1.37], [5.31, 0.04, 2.23], [4.76, 9.95, 10.91], [1.01, 1.21, 3.37], [9.96, 9.55, 2.45], [2.91, 1.7, 0.63], [0.33, 3.89, 4.23], [9.53, 7.02, 7.8], [1.73, 10.44, 6.89], [5.68, 3.92, 4.86], [3.17, 9.33, 8.96], [7.32, 7.46, 4.1], [6.34, 7.85, 7.08], [10.48, 1.39, 6.99], [3.54, 0.29, 4.6], [9.33, 8.51, 5.43], [6.06, 2.8, 2.19], [3.31, 6.35, 8.21], [4.21, 5.3, 2.47], [8.98, 0.61, 10.0], [4.74, 2.4, 6.9], [9.95, 9.91, 7.76], [4.83, 10.45, 7.11]], "N": [[10.37, 7.14, 9.71], [8.19, 8.53, 10.48], [3.24, 3.56, 1.44], [3.44, 10.76, 1.28], [3.75, 3.2, 5.34], [5.43, 10.84, 9.19], [2.09, 10.5, 3.38], [4.52, 8.31, 7.88], [6.2, 3.22, 0.11], [1.46, 9.38, 10.41], [4.65, 1.61, 3.36], [6.24, 1.11, 6.67], [10.07, 7.37, 1.65], [8.17, 5.01, 10.37], [10.02, 0.71, 2.7], [4.54, 6.48, 0.66], [3.9, 4.41, 7.76], [1.85, 1.98, 9.83], [3.29, 0.77, 6.6], [9.43, 4.74, 4.45], [8.38, 0.34, 8.18], [1.0, 5.42, 5.4], [3.66, 7.88, 4.41], [7.53, 6.17, 7.63], [0.0, 2.01, 5.01], [10.84, 10.28, 5.94], [8.24, 8.73, 7.34], [10.46, 3.46, 0.47], [9.61, 3.05, 7.6], [1.22, 5.65, 0.4]]}}, "density": {"method": "The volume that VASP's r²SCAN gave after the learned potential's quench.", "known_error": "Against 31 measured amorphous metals it was 3% high on average, and its root-mean-square error in a change was 9%.", "g_per_cm3": 9.03}, "resistivity": {"method": "Calculated by the Kubo–Greenwood formula, in r²SCAN without spin, by our plane-wave PAW DFT code, at 500 eV on a shifted 3×3×3 mesh. The formula's delta function is broadened to a half-width of 0.1 eV at 1/e of its height. The conductivity is averaged over the axes. The structure is VASP's relaxed one, with no thermal motion, so the temperature enters only by the Fermi function. Spin–orbit coupling, localisation beyond the cell, and a real sample's impurities, voids and surfaces are left out.", "known_error": "It narrowly missed our bar on 93 measured amorphous metals with under 40% of Mn, Fe and Co. It was about 10% low on average, and the root-mean-square error of the logarithm was 26% (32% among films), against 53% for one constant. By a split made afterwards, the 71 that are based on transition metals give 21% against 28%, with 83% of clearly different pairs in the right order, where our bar is 85%. All ten that measure over 300 µΩ cm came out at 0.4 to 0.7 of that. Only one of the 93 held nitrogen, and none was a boride or phosphide of an early transition metal.", "cautions": ["Some of these results are doubtful; see the notes after them."], "at_300_k_microohm_cm": 184.0, "at_other_broadenings_microohm_cm": {"0.05 eV": 203.0, "0.2 eV": 170.0, "0.4 eV": 150.0}, "notes_on_the_results": {"cautions": ["In this cell, the program found no broadening at which the conductivity is level at 300 K.", "Among the checked alloys that were calculated at 100 to 200 µΩ cm, one constant did as well as this method (22%), so a small difference from another such alloy may not be real."]}}, "density_of_states": {"method": "Our sums over the same levels, in r²SCAN without spin, by our plane-wave PAW DFT code, each broadened by exp(−x²/s²) with s = 0.15 eV, and counting both spins.", "known_error": "It wasn't checked against measurements. A measured Sommerfeld coefficient is larger than the bare one, by the electrons' coupling to vibrations and spins.", "at_the_fermi_level_per_ev_and_atom": 0.51}, "run_times": ["r²SCAN ground state and Kubo–Greenwood sums in our DFT code (100 atoms): 170 s on 16 vCPUs (AMD EPYC)."]}